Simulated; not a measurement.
{"formula": "AgPd2O3", "space_group": "P-3m1", "property": "band gap", "method": {"name": "HSE06, without phonons or spin–orbit coupling, but for the values that name the coupling", "program": "dft", "known_error": "We have no test on such crystals, and in our tests on nine compounds of Pd, Pt or Ir without moments, none an oxide, fluoride or chloride, HSE06 missed the measured gap by 0.3 eV on average, either way."}, "notes": ["HSE06's band edges were sought on its k-mesh, at points where the ground state's bands lie at or near their edges, and where its own levels pointed to a narrower gap. So a place that symmetry doesn't fix is usually taken from those bands, and is only rough.", "The change that spin–orbit coupling makes to the gap is from HSE06 made self-consistent with it.", "Coordinates of k are in the reciprocal axes of the conventional cell."], "values": {"band_gap_eV": 1.06, "gap_type": "indirect", "valence_top_at": "near k = (0, 0, 0.24)", "conduction_bottom_at": "L", "least_direct_gap_eV": 1.25, "least_direct_gap_at": "L", "band_gap_with_spin_orbit_eV": 0.96, "least_direct_gap_with_spin_orbit_eV": 1.24}, "structure": {"cell": {"a": 6.131, "c": 4.912}, "sites": [["Ag", "2d", "1/3", "2/3", 0.4412], ["Pd", "1a", 0, 0, 0], ["Pd", "3e", 0.5, 0, 0], ["O", "6i", 0.17, 0.83, 0.7986]], "relaxed_in": "r²SCAN", "starting_structure": "a calculated one from the Alexandria database"}, "ground_state": {"method": "r²SCAN", "program": "dft", "energy_above_hull_meV_per_atom": 54, "band_gap_eV": 0.21, "magnetic_order": "none"}, "run_times": {"this_property": ["HSE06 single point with band energies (12 atoms, 150 k-points, bands at 6 k-points): 47 s on 16 vCPUs (AMD EPYC).", "r²SCAN+SOC single point with band energies (12 atoms, 80 k-points, with a search for the band edges over many further k-points): 8 s on 16 vCPUs (AMD EPYC).", "HSE06+SOC single point with band energies (12 atoms, 150 k-points, bands at 2 k-points): 2.5 min on 32 vCPUs (AMD EPYC).", "Together these used 95 vCPU-minutes."]}}